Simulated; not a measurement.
{"formula": "Ba2Gd2Si4O13", "space_group": "C2/c", "property": "magnetic ordering temperature, exchange couplings and magnons", "method": {"name": "r²SCAN fit to collinear orders' energies, with a classical Monte Carlo", "program": "The DFT code and UppASD 6.0.2", "known_error": "Our tests had too few crystals with such spins to give its error."}, "notes": ["These values belong to the calculated collinear order, which may well not be the real one, and another order would have others.", "The couplings are from the energies of collinear orders, with the relaxed crystal held. 13 runs were made, in cells of up to 84 atoms. The k-meshes have 12 to 25 points.", "The magnons are from linear spin-wave theory without anisotropy.", "The Curie–Weiss temperature is much rougher than an ordering temperature, and can have the wrong sign where couplings compete.", "A coupling's neighbours are the number of such pairs that an atom of its first site has, on average.", "With the same couplings, quantum spins S would have mean-field and Curie–Weiss temperatures (S + 1)/S times as large as these classical ones.", "The model leaves out the spins' dipolar energy, which matters where they order at a few kelvin.", "The remaining notes are on the crystal's structure and ground state.", "The gap in r²SCAN is typically 20 to 30% too narrow, by our tests.", "r²SCAN can choose the wrong magnetic order, or give one to a crystal that really has none."], "caution": "The crystal's structure or ground state is in some doubt; see the notes after the results.", "values": {"neel_temperature_K": null, "mean_field_temperature_K": 3.1, "curie_weiss_temperature_K": -2.7, "model_keeps_the_order": true, "magnon_bandwidth_meV": 0.14, "fastest_magnon_speed_km_per_s": 0.053, "slowest_magnon_speed_km_per_s": 0.01, "mean_spins_with_what_they_induce_μB": {"Gd": 7.0}, "chief_couplings": [{"pair": "Gd–Gd", "distance_Å": 3.64, "neighbours": 1, "spins": "opposed", "J_meV": -0.71}, {"pair": "Gd–Gd", "distance_Å": 5.23, "neighbours": 2, "spins": "parallel", "J_meV": 0.02}, {"pair": "Gd–Gd", "distance_Å": 5.69, "neighbours": 1, "spins": "opposed", "J_meV": 0.0}, {"pair": "Gd–Gd", "distance_Å": 5.79, "neighbours": 1, "spins": "opposed", "J_meV": -0.01}, {"pair": "Gd–Gd", "distance_Å": 6.28, "neighbours": 1, "spins": "opposed", "J_meV": -0.02}, {"pair": "Gd–Gd", "distance_Å": 6.56, "neighbours": 2, "spins": "parallel", "J_meV": 0.0}, {"pair": "Gd–Gd", "distance_Å": 6.97, "neighbours": 2, "spins": "parallel", "J_meV": 0.0}]}, "structure": {"cell": {"a": 12.919, "b": 5.228, "c": 17.552, "beta": 104.08}, "sites": [["Ba", "8f", 0.1627, 0.0036, 0.3331], ["Gd", "8f", 0.1144, 0.0108, 0.5845], ["Si", "8f", 0.0623, 0.4541, 0.1836], ["Si", "8f", 0.1186, 0.4667, 0.9566], ["O", "4e", 0, 0.3549, 0.25], ["O", "8f", 0.0188, 0.3566, 0.4004], ["O", "8f", 0.071, 0.178, 0.9622], ["O", "8f", 0.0813, 0.2445, 0.6892], ["O", "8f", 0.1572, 0.4006, 0.5411], ["O", "8f", 0.1647, 0.2727, 0.1932], ["O", "8f", 0.2063, 0.4579, 0.9043]], "relaxed_in": "r²SCAN", "starting_structure": "a measured one from the Crystallography Open Database"}, "ground_state": {"method": "r²SCAN", "program": "dft", "energy_above_hull_meV_per_atom": 0, "magnetic_order": "antiferromagnetic", "kind_of_order_is_decided_in_this_method": false}, "notes_on_the_results": {"notes": ["They are fitted to E = −Σ J e·e over pairs of unit vectors, so a positive J favours parallel spins. There are 7 couplings, out to 7.0 Å, which take in those of longer bonds. The fit has no separate term for 2 bonds within that reach, the shortest at 6.46 Å, so their couplings are either missing or taken in by others. The fit misses the energies by 0.00 meV per spin, where those energies span 0.77 meV per spin.", "All of one atom's couplings add up to: Gd +0.79 meV. In such a sum each counts as positive where it favours this order. In the model, parallel spins lie 0.74 meV per spin above this order, with the structure held.", "In the model this order is stable against every small turn, so no spiral, canting or other order lies lower.", "In a classical Monte Carlo (UppASD) it orders at 0.17 K, against 3.1 K in mean field. Its couplings of over a twentieth of the strongest join the spins only into small groups. The Monte Carlo's figure then rests on what little holds the order together, and on the shape of the sample that was simulated, so it isn't given as a value. Whether and where the real crystal orders would also depend on quantum fluctuations and on the anisotropy, which is left out.", "The remaining notes are on the crystal's structure and ground state.", "The magnetic order is undecided, since the lowest states are too close to rank with confidence."]}, "run_times": {"this_property": ["r²SCAN single point, 13 runs (spin-polarised): from 22 s (42 atoms, 25 k-points) to 59 s (84 atoms, 12 k-points) on 16 vCPUs (AMD EPYC), summing to 8.0 min.", "UppASD, classical Heisenberg Monte Carlo temperature scan with the model's ground state and spin waves (4 spins and 20 couplings per cell, supercells of some thousands of spins): 23 s on 16 vCPUs (AMD EPYC).", "Together these used 2.2 vCPU-hours."]}}